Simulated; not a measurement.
{"step": "AlBrI3* → AlBrI2* + I*", "face": "Al₃Ti(110)", "about": "Part of a network of reactions for the thermal atomic layer deposition of Al3Ti on itself. The slab was cut from the crystal at rev-vdW-DF2's lattice (a = 3.833, c = 8.610 Å), and is 8.1 Å thick, with its lowest 57% of atoms held and Al outermost. In rev-vdW-DF2 it had the lowest surface energy of 23 endings of 9 low-index faces that aren't polar, each in its smallest cell, at chemical potentials midway between those of the film's equilibria with its two neighbouring solids. In rev-vdW-DF2's tests of this slab with Cl, CO and an adatom, a finer k-mesh than the energies' moved an energy of adsorption by up to 0.03 eV (1.9%), a wider cell (where the site was the same) by 0.007 eV (0.5%), and more held layers by 0.07 eV (4.5%), where the percentages are of those energies' mean size.", "method": "Plane-wave PAW DFT in our DFT code. rev-vdW-DF2 made the structures and vibrations, from starts that learned potentials proposed, and r²SCAN+rVV10, optB88-vdW and RPBE are single points on those structures. optB88-vdW is close kin to rev-vdW-DF2, so their agreement shows little, and RPBE has no dispersion, so it binds large fragments too weakly. A star marks what is adsorbed. Each fragment is alone in its cell on a clean face, where a film that grows is crowded and rough. Energies are electronic, with no zero-point energy unless they say so. The slab is Al66Ti18, with its lowest 48 atoms held, in a cell of 1.40 nm² by 27.5 Å, with a dipole correction. Its k-mesh is 2×2 shifted for structures and 3×3 shifted for energies, which are extrapolated from a Gaussian smearing of 0.2 eV. Each energy had a search for lower electronic states. rev-vdW-DF2's also tested for a magnet, and the other methods have spin only where it found one. Wavenumbers are with the slab held still, so by the reduced mass the stretch of a bond to one of its atoms is too low, by up to about half where that atom is much the lighter. Reactants and products are each at their lowest found, and apart, from runs that aren't among those timed here. Atoms count as bonded within 1.22 times the sum of their covalent radii plus 0.1 Å, and hollows of different stacking aren't told apart.", "search": "The learned potential PET-MAD began 18 scans and 40 guesses with the bonds half made, and refined the lowest, which it also tried at 24 other places. Another learned potential climbed from 32 copies of the lowest tops. DFT tried 4 of the lowest paths, and a lower one may exist. Moves between sites and conformers are taken to be faster than the step. One calculator jumped between all these structures, which is the likely cause of any warning on its trajectory's energy.", "known_errors": ["Against 15 barriers of small molecules on Ru, Rh, Ir and NiAl, derived from measurements (three are those of functionals that match molecular beams, one of them RPBE), the mean absolute error was 0.41 eV (46% of the mean size) in rev-vdW-DF2, 0.50 (55%) in r²SCAN+rVV10, 0.35 (39%) in optB88-vdW and 0.16 (18%) in RPBE. On average rev-vdW-DF2 put the 7 from the gas 0.56 eV (77%) too low, the 5 splittings on the surface 0.29 eV (31%) too low and the 3 recombinations 0.28 eV (22%) too high. In rev-vdW-DF2, 29 differences between them of over 0.2 eV (0.87 on average) were 58% off, and 86% had the right sign. So rev-vdW-DF2 missed our pass mark (0.2 eV and 25%, with differences under 50% off and 85% right in sign). RPBE met it. Trends between faces are barely tested. No measured case had a halogen, a precursor or a large ligand, or was on Mo or a silicide.", "In all 26 whole reactions that were checked against tabulated enthalpies (of metal halides, carbonyls and RuO₄), all four methods put the way from the gaseous precursor to the film too far uphill, by a mean 1.6 to 1.9 eV a molecule (47% to 57% of the mean size). Their spread doesn't show this error, and how it's shared among the steps is unknown.", "A random 162 steps were searched again on PET-MAD alone, about three times as hard and from another seed. In rev-vdW-DF2 its top was over 0.1 eV lower (about 14% of a typical barrier) in 24, and that much higher in 11. Only 10 of the lower ones were converged saddles that lead to the products, and those were at most 0.5 eV lower.", "As a test of the program alone, VASP made r²SCAN+rVV10 single points on the same structures for 1099 steps of smaller fragments without spin. Its barriers differed from our DFT code's by a mean 0.004 eV (0.6% of their mean size), and by at most 0.03."], "outcome": "The top is a saddle that was converged on DFT's forces, with a negative curvature along its mode. DFT relaxations from its two sides gave the structures before and after it. Those could stop at 0.05 eV/Å, so either may be a shelf and no true minimum.", "top_above_the_reactants_eV": {"rev-vdW-DF2": 0.79, "r²SCAN+rVV10": 0.81, "optB88-vdW": 0.78, "RPBE": 0.71, "range": "0.10 eV, 13% of their mean size (0.03 eV without RPBE)"}, "reaction_energy_eV": {"rev-vdW-DF2": -1.01, "r²SCAN+rVV10": -1.06, "optB88-vdW": -0.87, "RPBE": -0.82, "range": "0.24 eV, 26% of their mean size (0.19 eV without RPBE)", "signs": "agree"}, "rates": {"about": "By transition-state theory, at kT/h over the highest in free energy of the top and the two sides, with no tunnelling, diffusion or count of equivalent paths. Where two fragments meet, a constant is per site, and is to be multiplied by both coverages. The adsorbate's atoms vibrate harmonically on a rigid slab, with imaginary modes and those under 50 cm⁻¹ raised to that, which understates the entropy of what is loosely bound.", "°C": [200, 300, 400], "forward": {"rev-vdW-DF2_zero_point_change_to_the_top_eV": -0.01, "rev-vdW-DF2_prefactor_over_the_top_at_300_°C_per_s": "3.7e+12", "log10_rate_constant_per_s": {"rev-vdW-DF2": [4.2, 5.7, 6.7], "r²SCAN+rVV10": [4.0, 5.5, 6.6], "optB88-vdW": [4.3, 5.7, 6.8], "RPBE": [5.0, 6.3, 7.3], "range": [1.0, 0.8, 0.7], "range_without_RPBE": [0.3, 0.2, 0.2]}}, "backward": {"rev-vdW-DF2_zero_point_change_to_the_top_eV": 0.01, "rev-vdW-DF2_prefactor_over_the_top_at_300_°C_per_s": "3.7e+12", "log10_rate_constant_per_s": {"rev-vdW-DF2": [-6.7, -3.3, -1.0], "r²SCAN+rVV10": [-7.4, -3.9, -1.5], "optB88-vdW": [-5.1, -2.0, 0.2], "RPBE": [-3.9, -1.0, 1.0], "range": [3.5, 2.9, 2.5], "range_without_RPBE": [2.3, 1.9, 1.7]}}}, "in_rev-vdW-DF2": {"apart": {"AlBrI3*": "I to 1 Al (×2)", "AlBrI2*": "Al to 4 Al and 1 Ti; Br to 1 Al; I to 1 Al (×2)", "I*": "I to 2 Al"}, "along_the_path": {"before": {"eV_against_the_top_on_the_structures_mesh": -0.71, "parting_Al1–I4_Å": 2.59, "bonded": "I to 1 Al (×3)"}, "top": {"eV_against_the_top_on_the_structures_mesh": 0.0, "parting_Al1–I4_Å": 4.33, "bonded": "I to 2 Al"}, "after": {"eV_against_the_top_on_the_structures_mesh": -1.0, "parting_Al1–I4_Å": 4.71, "bonded": "Al to 1 Al; Br to 1 Al; I to 1 Al; I to 2 Al"}}, "at_the_top": {"bonds_to_the_slab_Å": {"I4–Al(s)": [2.79, 2.79]}, "own_bonds_Å": {"Al1–Br2": 2.25, "Al1–I3": 2.48, "Al1–I5": 2.49}, "bader_charge_e": -0.76, "bader_charges_e": {"Al1": 2.08, "Br2": -0.74, "I3": -0.7, "I4": -0.71, "I5": -0.69}, "work_function_eV": {"clean": 4.3, "with_it": 4.42}, "largest_move_of_a_slab_atom_Å": 0.07, "wavenumbers_cm-1": "16i 7 12 20 25 26 31 47 61 72 102 106 167 395 454", "structure_Å": "Al1 0.00 0.00 3.99; Br2 -1.33 1.10 5.42; I3 -0.61 -2.31 3.34; I4 -1.10 3.90 2.45; I5 2.20 0.95 3.32; Al(s) 0.31 3.94 0.05; Al(s) -2.50 3.94 0.04"}}, "run_times": ["a search for a fragment's poses with the learned potential PET-MAD (89 atoms): 493 s on 16 vCPUs (Intel Xeon).", "a search for a step's saddles with the learned potential PET-MAD (89 atoms): 903 s on 16 vCPUs (AMD EPYC).", "rev-vdW-DF2 search for a saddle and its ends in our DFT code, with the learned potential PET-MAD choosing the steps, 2 runs (89 atoms): 758 to 1,857 s each on 16 vCPUs (Intel Xeon).", "rev-vdW-DF2 relaxation of a slab in our DFT code (84 atoms): 22 s on 16 vCPUs (AMD EPYC).", "rev-vdW-DF2 single point on a slab in our DFT code, with a search for lower electronic states, 3 runs (84 to 89 atoms): 15 to 381 s each on 16 vCPUs (AMD EPYC, Intel Xeon).", "r²SCAN+rVV10 single point on a slab in our DFT code, with a search for lower electronic states, 2 runs (84 to 89 atoms): 85 to 103 s each on 16 vCPUs (AMD EPYC).", "optB88-vdW single point on a slab in our DFT code, with a search for lower electronic states, 2 runs (84 to 89 atoms): 29 to 36 s each on 16 vCPUs (AMD EPYC).", "RPBE single point on a slab in our DFT code, with a search for lower electronic states, 2 runs (84 to 89 atoms): 21 to 35 s each on 16 vCPUs (AMD EPYC).", "searches for saddles and their ends with a learned potential, and not DFT (89 atoms): 20 s on one shared H100.", "rev-vdW-DF2 force constants of an adsorbate by finite differences in our DFT code (89 atoms): 315 s on 16 vCPUs (AMD EPYC)."]}